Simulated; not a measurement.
{"formula": "SrRhP", "space_group": "P2_13", "property": "plasma frequency and Fermi velocity", "method": {"name": "r²SCAN", "program": "The DFT code and BoltzTraP2 26.3.1", "known_error": "In our tests on 28 metals, its plasma frequencies missed the measured ones by 13% in the median and were mostly too high, most of all in the magnets Fe and FeSn, at 1.7 and 2.6 times the measured."}, "notes": ["BoltzTraP2 interpolated the bands from 60 irreducible k-points. The sums over the Fermi surface are at 300 K, without spin–orbit coupling. The plasma frequency is Drude's, unscreened. All electrons are taken to have one mean free path λ, which isn't calculated. Correlations that make electrons heavier are left out."], "structure": {"cell": {"a": 6.333}, "sites": [["Sr", "4a", 0.1212, 0.1212, 0.1212], ["Rh", "4a", 0.4073, 0.4073, 0.4073], ["P", "4a", 0.8375, 0.8375, 0.8375]], "relaxed_in": "r²SCAN", "starting_structure": "a calculated one, made by putting other elements into a structure from the Materials Project or the Crystallography Open Database and relaxing it with the learned potential PET-OMat"}, "values": {"plasma_frequency_eV": 2.43, "rms_fermi_velocity_1e5_m_per_s": 4.7, "resistivity_times_mean_free_path_1e-16_ohm_m2": 39.4}, "ground_state": {"method": "r²SCAN", "program": "dft", "energy_above_hull_meV_per_atom": 0, "magnetic_order": "none"}, "notes_on_the_results": {"notes": ["On their own k-mesh, these sums have 0.22 states per eV and atom at the Fermi level."]}, "run_times": {"this_property": ["r²SCAN single point with band energies (12 atoms, 250 k-points, bands at 35 k-points): 26 s on 4 vCPUs (AMD EPYC).", "r²SCAN single point with band energies, 2 runs (12 atoms, 250 k-points): 12 s (bands at 60 k-points) and 15 s (bands at 320 k-points) on 16 vCPUs (AMD EPYC).", "BoltzTraP2, band interpolation and Boltzmann transport, 2 runs (12 atoms, 5 bands): 3 s (35 irreducible k-points) and 4 s (60 irreducible k-points) on 4 vCPUs (AMD EPYC).", "Together these used 9.4 vCPU-minutes."]}}